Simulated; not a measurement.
{"formula": "MgMn2Au4Al", "space_group": "P4/mmm", "property": "magnetic moments under pressure", "method": {"name": "r²SCAN, from cells of slightly less and more volume with the shape and atoms relaxed, at 0 K", "program": "dft", "known_error": "In our tests of r²SCAN on three strongly magnetic metals, the net moment's fall with pressure was within 12% of the measured one in two of them, but three times too small in YFe₂, and in 29 crystals whose d ln m/d ln V was 1 or more, another meta-GGA found no magnetic order in half, and typically differed by a factor of two in the rest."}, "notes": ["The values leave out spin–orbit coupling.", "The remaining notes are on the crystal's structure and ground state.", "A non-collinear magnetic order, of which none was calculated, may be lower.", "r²SCAN can give a metal moments that are too large, or that the real one lacks, and can choose the wrong order."], "caution": "The crystal's structure or ground state is in some doubt; see the notes after the results.", "structure": {"cell": {"a": 4.527, "c": 6.455}, "sites": [["Mg", "1a", 0, 0, 0], ["Mn", "1b", 0, 0, 0.5], ["Mn", "1c", 0.5, 0.5, 0], ["Au", "4i", 0, 0.5, 0.2579], ["Al", "1d", 0.5, 0.5, 0.5]], "relaxed_in": "r²SCAN", "starting_structure": "a calculated one from the Open Quantum Materials Database"}, "values": {"log_moment_slope_with_log_volume": 0.34, "hydrostatic_bulk_modulus_GPa": 117}, "ground_state": {"method": "r²SCAN", "program": "dft", "energy_above_hull_meV_per_atom": 23, "magnetic_order": "antiferromagnetic", "kind_of_order_is_decided_in_this_method": false}, "notes_on_the_results": {"notes": ["With 2% less and more volume (steps of 0.02 in ln V), and the shape and atoms relaxed, in the same magnetic order, the pressure changes by +2.46 and −2.22 GPa, which is a bulk modulus of 117 GPa. Each 1% of volume changes a by 0.30% and c by 0.40%.", "The integral of the spin density's size, which is 1.16 μB per atom, changes by −0.70% when squeezed and by +0.68% when stretched, so d ln m/d ln V is 0.34.", "The remaining notes are on the crystal's structure and ground state.", "The magnetic order is undecided, since the lowest states are too close to rank with confidence.", "In its magnetic order, a distortion shifts atoms by up to 0.01 Å, which is averaged out in the structure that is given."]}, "run_times": {"this_property": ["r²SCAN relaxation in a fixed cell, 7 runs (16 atoms, 324 k-points, spin-polarised): from 15 s (2 steps) to 50 s (3 steps) on 16 vCPUs, summing to 3.5 min."]}}